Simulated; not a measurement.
{"formula": "Ba2NbO(PO4)2F", "space_group": "P2_1", "property": "Pockels effect", "method": {"name": "r²SCAN perturbation theory for χ⁽²⁾, the Raman tensors, the Born charges and the vibrations at Γ, in a clamped cell at 0 K and at low optical frequency", "program": "The DFT code, with our own scripts for combining those by Veithen, Gonze and Ghosez's formula", "known_error": "In our tests on ten bulk crystals with gaps over 1.5 eV in r²SCAN, a main entry was typically 16% from the measured one and 0.6 to 1.3 times it, but three or four times off against films of AlN and GaN, and other entries were rougher."}, "notes": ["r is in Voigt's notation, with x, y and z along a, b and c. Symmetry gives the entries that aren't listed, and all change sign in the inverted crystal.", "Each largest value is over all polarisations of the light and directions of the field. The field's sense, which isn't given, is the one that makes r positive, and its parts' signs follow that.", "A field E changes the refractive index n by −n³rE/2.", "The electrons' and the ions' parts are given for the six largest entries only.", "The remaining notes are on the crystal's structure and ground state.", "In a wide-gap oxide of Ti, V, Nb, Ta, Mo or W, the gap in r²SCAN is typically 0 to 15% below the measured edge of absorption, by our tests."], "values": {"largest_r_pm_per_V": 1.51, "largest_n3r_pm_per_V": 7.67, "largest_n3r_over_the_permittivity_along_the_field_pm_per_V": 0.75, "of_the_largest_r": {"light_polarised": "along b", "field": "along b", "electrons_part_pm_per_V": 0.41, "ions_part_pm_per_V": 1.1, "clamped_permittivity_along_the_field": 10.2, "vibrations_that_give_most": [{"frequency_cm-1": 244, "part_pm_per_V": 0.5, "kinetic_energy": "57% on O and 32% on Nb"}, {"frequency_cm-1": 203, "part_pm_per_V": 0.38, "kinetic_energy": "51% on O, 29% on F and 11% on Nb"}]}, "r_pm_per_V": {"r22": -1.51, "r12": 0.91, "r43": -0.8, "r32": -0.32, "r61": 0.29, "r63": -0.2, "r41": -0.08, "r52": -0.02}, "electrons_parts_pm_per_V": {"r22": -0.41, "r12": 0.26, "r43": -0.15, "r32": -0.15, "r61": 0.25, "r63": -0.05}, "ions_parts_pm_per_V": {"r22": -1.1, "r12": 0.65, "r43": -0.65, "r32": -0.17, "r61": 0.03, "r63": -0.16}, "refractive_indices_for_light_polarised": {"at θ = 76° from z and φ = 180° from x": 1.694, "along b": 1.719, "at θ = 14° from z and φ = 0° from x": 1.73}}, "structure": {"cell": {"a": 7.099, "b": 7.197, "c": 9.028, "beta": 90.75}, "sites": [["Ba", "2a", 0.1694, 0, 0.0663], ["Ba", "2a", 0.1725, 0.2166, 0.5733], ["Nb", "2a", 0.4757, 0.3561, 0.2517], ["P", "2a", 0.3025, 0.7186, 0.4269], ["P", "2a", 0.3052, 0.5054, 0.9273], ["O", "2a", 0.1778, 0.5785, 0.5026], ["O", "2a", 0.1783, 0.642, 0.0049], ["O", "2a", 0.1885, 0.8758, 0.359], ["O", "2a", 0.1927, 0.3457, 0.8616], ["O", "2a", 0.2401, 0.2838, 0.2681], ["O", "2a", 0.4302, 0.6032, 0.8093], ["O", "2a", 0.4334, 0.6238, 0.3103], ["O", "2a", 0.4526, 0.8018, 0.5382], ["O", "2a", 0.4598, 0.4262, 0.0373], ["F", "2a", 0.2422, 0.9468, 0.7714]], "relaxed_in": "r²SCAN", "starting_structure": "a calculated one from the Materials Project"}, "ground_state": {"method": "r²SCAN", "program": "dft", "energy_above_hull_meV_per_atom": 0, "magnetic_order": "none"}, "notes_on_the_results": {"notes": ["The electrons' response keeps r²SCAN's own gap, which is about 3.7 eV on its k-mesh, though a mesh can miss the band edges. The cell is clamped, as above its acoustic resonances, so the part that a piezoelectric strain adds is left out.", "The product n³r is largest for about the same light and field as r.", "The ratio of n³r to the clamped permittivity along the field is largest for about the same light and field as r."]}, "run_times": {"this_property": ["r²SCAN DFPT Raman tensors and χ⁽²⁾ with their ground state (30 atoms, 18 k-points, further k-points of its own for the field's response): 4.9 min on 16 vCPUs (Intel Xeon).", "r²SCAN DFPT Γ-point phonons, permittivity and Born charges with their ground state (30 atoms, 24 k-points, further k-points of its own for the field's response): 76 s on 16 vCPUs (AMD EPYC).", "Together these used 99 vCPU-minutes."]}}